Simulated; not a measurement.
{"formula": "ScPSe3S", "space_group": "P-1", "property": "electric field gradients and quadrupole couplings", "method": {"name": "r²SCAN+rVV10", "program": "dft", "known_error": "In our tests on 74 crystals, 83 quadrupole couplings of various elements lay typically 10% from the measured ones, and within 25% four times in five, though small ones can be far off."}, "notes": ["The gradients are for atoms at rest. Vzz is the tensor's principal value of largest size. A coupling is the size of eQVzz/h, for the isotope's tabulated quadrupole moment Q (Stone, IAEA, INDC(NDS)-0833, 2021). A site's number counts its element's sites in the structure's order.", "The remaining notes are on the crystal's structure and ground state.", "The gap in r²SCAN+rVV10 is typically 20 to 30% too narrow, by our tests."], "structure": {"cell": {"a": 6.499, "b": 6.728, "c": 6.955, "alpha": 84.63, "beta": 89.45, "gamma": 78.54}, "sites": [["Sc", "2i", 0.2114, 0.1869, 0.0653], ["P", "2i", 0.3133, 0.7764, 0.8094], ["Se", "2i", 0.0642, 0.0531, 0.7401], ["Se", "2i", 0.119, 0.5439, 0.787], ["Se", "2i", 0.4127, 0.2636, 0.374], ["S", "2i", 0.4138, 0.7886, 0.0874]], "relaxed_in": "r²SCAN+rVV10", "starting_structure": "a calculated one from the Open Quantum Materials Database"}, "values": {"sites": {"Sc": {"Vzz_1e21_V_per_m2": 1.61, "asymmetry": 0.74, "Vzz_axis": "at 89° to its shortest bond (to Se)", "isotope": "45Sc", "quadrupole_coupling_size_MHz": 8.55, "highest_NQR_line_MHz": 1.73}, "P": {"Vzz_1e21_V_per_m2": -1.28, "asymmetry": 0.44}, "Se1": {"Vzz_1e21_V_per_m2": 41.2, "asymmetry": 0.13}, "Se2": {"Vzz_1e21_V_per_m2": 42.1, "asymmetry": 0.09}, "Se3": {"Vzz_1e21_V_per_m2": 44.0, "asymmetry": 0.05}, "S": {"Vzz_1e21_V_per_m2": 17.1, "asymmetry": 0.2, "isotope": "33S", "quadrupole_coupling_size_MHz": 28.6, "highest_NQR_line_MHz": 14.4}}}, "ground_state": {"method": "r²SCAN+rVV10", "program": "dft", "energy_above_hull_meV_per_atom": 5, "magnetic_order": "none"}, "run_times": {"this_property": ["r²SCAN+rVV10 single point with electric field gradients (12 atoms, 144 k-points): 17 s on 16 vCPUs (AMD EPYC)."]}}